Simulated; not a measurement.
{"material": "amorphous Al₆₄Si₂₅B₁₁ oxynitride with 39% N", "nominal_atomic_percent": {"Al": 27.12, "B": 4.66, "N": 22.47, "O": 35.15, "Si": 10.59}, "how_its_cells_were_made": "The learned potential PET-MAD-S 1.6 cooled 6 melts of about 99 atoms (starting temperature 3900 to 4400 K) at 110 to 120 K/ps, with its pressure corrected to DFT's, to 45% of their starting temperature, and then to 300 K in a few ps. VASP, in r²SCAN+rVV10 without spin, then relaxed each glass's atoms and volume at 0 K. Springs kept the hot anions from pairing. So fast a quench leaves more disorder than a real glass has, and the composition may really crystallise or unmix.", "caution": "Some of these results are doubtful; see the notes after them.", "cell": "Number 6 of 6. One cell's values scatter about the glass's.", "atoms_in_the_cell": {"Al": 28, "B": 5, "N": 23, "O": 35, "Si": 10}, "structure": {"method": "A learned potential's quench, last relaxed in r²SCAN+rVV10 by our DFT code.", "cubic_cell_side_angstrom": 10.469, "positions_angstrom": {"Al": [[2.92, 5.82, 1.43], [10.46, 9.31, 4.94], [7.58, 3.71, 7.58], [7.81, 1.37, 9.82], [0.27, 8.47, 2.06], [7.52, 5.57, 5.23], [3.18, 9.46, 2.49], [4.48, 4.23, 8.17], [5.76, 0.16, 1.45], [10.15, 5.53, 2.88], [1.33, 3.55, 1.99], [7.33, 8.87, 6.3], [1.18, 2.11, 7.2], [5.49, 7.64, 2.29], [4.22, 5.6, 4.17], [6.14, 5.22, 2.49], [1.74, 9.7, 10.27], [3.33, 7.4, 6.57], [6.41, 5.82, 10.06], [4.26, 8.33, 10.21], [8.23, 7.16, 8.19], [8.71, 3.46, 4.03], [8.45, 0.1, 3.79], [0.71, 1.8, 4.35], [5.5, 1.38, 8.83], [2.01, 4.2, 9.68], [3.84, 1.88, 3.33], [2.98, 0.2, 5.39]], "B": [[2.72, 6.51, 9.09], [1.01, 1.92, 9.84], [6.06, 6.27, 7.25], [2.34, 7.41, 4.0], [1.62, 1.31, 1.68]], "N": [[4.64, 9.05, 1.42], [2.96, 6.7, 4.93], [6.79, 0.09, 3.02], [2.9, 4.01, 0.9], [5.03, 2.04, 1.73], [4.46, 2.75, 9.35], [1.96, 1.98, 2.93], [8.37, 6.22, 9.88], [7.33, 6.87, 6.59], [6.24, 5.05, 8.12], [1.27, 2.83, 8.83], [5.87, 7.65, 9.65], [6.35, 0.16, 10.09], [3.29, 5.27, 8.97], [5.87, 4.28, 0.77], [6.95, 6.63, 1.67], [4.03, 10.39, 3.79], [3.24, 9.52, 9.3], [0.9, 2.11, 0.77], [1.38, 2.99, 5.61], [1.87, 8.21, 3.03], [4.41, 6.14, 2.41], [2.12, 7.2, 7.96]], "O": [[8.99, 0.31, 9.38], [4.89, 6.8, 6.94], [9.86, 9.52, 3.2], [8.72, 9.56, 5.37], [10.2, 1.08, 7.12], [0.95, 0.53, 9.39], [10.1, 3.76, 2.81], [6.17, 9.94, 5.66], [2.19, 0.05, 1.39], [1.22, 0.12, 4.88], [2.92, 7.07, 10.47], [8.9, 5.45, 4.14], [9.94, 6.55, 7.95], [3.57, 3.93, 3.98], [7.68, 8.88, 8.16], [8.09, 8.7, 0.38], [0.55, 8.66, 0.41], [3.92, 4.04, 6.54], [7.86, 3.86, 5.8], [10.46, 9.03, 8.07], [2.46, 0.8, 7.14], [4.94, 0.34, 7.63], [6.0, 5.45, 4.34], [3.77, 1.84, 5.16], [3.36, 9.19, 6.43], [9.64, 6.99, 1.92], [7.08, 2.2, 8.41], [9.07, 4.1, 8.41], [0.49, 7.9, 5.84], [7.83, 2.21, 0.85], [5.71, 8.19, 3.91], [1.39, 5.44, 2.37], [9.32, 1.7, 4.15], [0.55, 5.2, 10.08], [7.19, 3.62, 2.94]], "Si": [[10.17, 0.11, 8.37], [8.31, 7.17, 0.91], [9.71, 5.32, 9.19], [0.63, 7.67, 7.44], [6.61, 2.91, 1.59], [6.92, 9.03, 9.69], [3.04, 3.3, 5.44], [5.67, 9.8, 4.13], [3.49, 10.18, 7.82], [4.39, 3.28, 0.47]]}}, "density": {"method": "The volume that VASP's r²SCAN+rVV10 gave after the learned potential's quench.", "known_error": "It was 4% from the measured density (root mean square) in 45 oxide glasses and dense films.", "g_per_cm3": 2.86}, "thermal_conductivity": {"method": "Calculated by the harmonic theory of Allen and Feldman, in r²SCAN+rVV10 without spin, by our plane-wave PAW DFT code. That relaxed the cell's atoms again at its volume, to 0.003 eV/Å, and found its force constants by perturbation theory, at 500 eV and Γ. They were interpolated to 4×4×4 wavevectors, with the long-ranged forces of the Born charges. A mode's diffusivity sums its couplings to the others by the heat flux, and we gave that sum's delta function a Gaussian's standard deviation of 1.6 meV, which is four spacings of the lower half of the modes. The modes have Bose–Einstein statistics, and the structure is frozen at every temperature. Anharmonicity, the long free paths of sound waves, any electrons' heat and a film's interfaces are left out.", "known_error": "It usually reads low, and it failed its check on films. For about 55 bulk oxide glasses at room temperature, it gave a median 0.8 of the measured value, and 0.65 to 1.1 for eight in ten. About a quarter of those were measured as diffusivities, which we multiplied by our own heat capacities. For 19 oxide and nitride films the median was 0.8 too, but that range was 0.5 to 1.6, and it predicted the changes between one laboratory's films no better than assuming none. In–Zn and In–Ga–Zn oxides read 0.45 to 0.75, and no oxide of Hf or Zr could be checked. Other temperatures are nearly unchecked, and the cold values can be much lower still, as Si₃N₄'s was at 100 K.", "at_300_k_w_per_m_k": 1.21, "along_x_y_and_z_at_300_k_w_per_m_k": [1.25, 1.16, 1.23], "by_temperature_w_per_m_k": {"100 K": 0.489, "150 K": 0.758, "200 K": 0.96, "250 K": 1.11, "300 K": 1.21, "400 K": 1.36, "500 K": 1.44, "600 K": 1.49}}, "dielectric_response": {"method": "Perturbation theory in r²SCAN+rVV10 by our DFT code, on a shifted 2×2×2 mesh, with the ions' part from the harmonic modes at Γ. One soft mode can dominate that part in a cell.", "known_error": "These weren't themselves checked against measurements. In 356 oxide cells both constants were a median 2% above those of a method in VASP, whose static constant erred by about 25% against measured oxides. That one was 1.6 to 1.8 times too high for five of nine films with much La or Zr, and only 0.4 to 0.6 of the four highest measured constants, those of Nb₂O₅, SrTa₂O₆, LaLuO₃ and a bismuth borate.", "electronic_dielectric_constant": 3.17, "static_dielectric_constant": 7.56, "mean_born_charges_e": {"Al": 2.72, "B": 1.93, "N": -2.2, "O": -1.89, "Si": 3.09}}, "notes_on_the_results": {"caution": ["In this cell, as last relaxed in r²SCAN+rVV10 by our DFT code, boron has only two neighbours within 2 Å at 1 of 5 sites. The learned potential's fast quench often leaves such atoms, which a real glass needn't have. In r²SCAN+rVV10, cells with them typically have a harmonic mode at 1,800 to 2,100 cm⁻¹, which cells without them lack."]}, "run_times": ["r²SCAN+rVV10 relaxation, perturbation theory with a field and Allen–Feldman sums in our DFT code (101 atoms): 339 s on 16 vCPUs (AMD EPYC)."]}